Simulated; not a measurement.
{"formula": "Cu5AuZn6", "space_group": "Cmmm", "property": "Bader charges", "method": {"name": "r²SCAN, with Bader's analysis of the density", "program": "our DFT code", "known_error": "In our tests on over 100 crystals, our DFT code's and VASP's mean charges of an element differed by 0.01 e in the median, and by about 0.3 e at most, in perchlorates, where our DFT code's match a calculation with all the electrons."}, "notes": ["Sites are numbered by element in the order of the structure's list, and are given only where an element's atoms differ by 0.05 e or more.", "A Bader charge is not an oxidation state: in a salt it's usually smaller, and in an alloy it also counts how the atoms share the space.", "Our own script averages the atoms' charges, and gives any maximum of the density on a bond between two like atoms of a non-metal or metalloid to those atoms.", "Electrons between the atoms, as in an electride, count as an atom's unless the density has a maximum there.", "The values leave out spin–orbit coupling."], "structure": {"cell": {"a": 3.884, "b": 11.685, "c": 6.887}, "sites": [["Cu", "2a", 0, 0, 0], ["Cu", "4i", 0, 0.3338, 0], ["Cu", "4j", 0, 0.3284, 0.5], ["Au", "2d", 0, 0, 0.5], ["Zn", "4l", 0, 0.5, 0.2365], ["Zn", "8n", 0, 0.1704, 0.2424]], "relaxed_in": "r²SCAN", "starting_structure": "a calculated one from the Alexandria database"}, "values": {"mean_charges_e": {"Cu": -0.12, "Au": -0.82, "Zn": 0.24}, "charges_of_unlike_sites_e": {"Cu1": -0.15, "Cu2": -0.18, "Cu3": -0.05, "Zn1": 0.28, "Zn2": 0.22}, "mean_basin_volumes_Å3": {"Cu": 12.7, "Au": 19.6, "Zn": 12.2}}, "ground_state": {"method": "r²SCAN", "program": "our DFT code", "energy_above_hull_meV_per_atom": 11, "magnetic_order": "none"}, "notes_on_the_results": {"notes": ["The remaining notes are on the crystal's structure and ground state.", "The crystal's relaxation began in space group C2/m with 12 atoms in the primitive cell, and ended within 0.03 Å of the higher symmetry of space group Cmmm."]}, "run_times": {"this_property": ["Our DFT code, r²SCAN single point with Bader charges (12 atoms, 540 k-points): 89 s on 4 vCPUs (Intel Xeon)."]}}